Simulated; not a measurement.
{"formula": "FeSe2", "space_group": "Pa-3", "property": "point defect", "of": {"defect": "interstitial H"}, "method": {"name": "HSE06 supercell at one k-point, with the atoms held where r²SCAN left them after a search in PBEsol, and corrected for its size", "program": "VASP 6.6.1, with our DFT code for the band gap and the permittivities, and pydefect 0.10.1 for the correction", "known_error": "Hydrogen's levels were 0.09 eV from measured ones on average in eight semiconductors."}, "notes": ["This method can miss carriers that trap themselves on low-spin Co in its oxides, so it may miss one on Fe here, and a shallow level may in truth be deep.", "Only the nearest neighbours are listed, so longer bonds may be left out.", "A shallow level's depth isn't the hybrid's own, since the model takes its mass and permittivity from the study in r²SCAN. HSE06 may make the gap of a non-magnetic compound of Fe far too wide, as it does pyrite's by over 1 eV, so levels may lie nearer one edge or both than is given.", "The remaining notes are on the crystal's structure and ground state.", "A real form can lie above another if it is made at high pressure or temperature. DFT can also misrank two forms, as r²SCAN puts rutile above anatase, and hcp Co above bcc."], "caution": "Some of these results are doubtful; see the notes after them.", "values": {"host_band_gap_eV": 1.58, "stable_charges": [1, 0], "transition_levels": [{"charges": "+1/0", "above_valence_band_eV": 1.57, "below_conduction_band_eV": 0.01, "kind": "shallow donor"}]}, "structure": {"cell": {"a": 5.771}, "sites": [["Fe", "4a", 0, 0, 0], ["Se", "8c", 0.3775, 0.3775, 0.3775]], "relaxed_in": "r²SCAN", "starting_structure": "a calculated one from the Materials Project"}, "ground_state": {"method": "r²SCAN", "program": "our DFT code", "energy_above_hull_meV_per_atom": 52, "magnetic_order": "none"}, "notes_on_the_results": {"notes": ["Charges from +1 to −1 were calculated, in a supercell of 48 atoms whose images lie 10.0 Å apart. There, at one mean-value k-point, away from Γ, VASP relaxed nine defect structures with PBEsol, and then, with r²SCAN, the best at each charge that the defect held. A relaxation stops, often at its first step in the second functional, once it is predicted to gain under 4 meV more in the first or 8 meV in the second, and that gain is counted. One that runs out of steps may have up to 50 meV left. The size correction (after Kumagai and Oba) uses a static permittivity of 21, from our DFT code's perturbation theory with r²SCAN. That functional gives this crystal a direct gap of only 0.47 eV, so the permittivity is a rough one, from a coarse k-mesh that avoids the points of high symmetry.", "VASP then ran HSE06 on two of the defect's structures and on the perfect cell, with the atoms held. Those are the states that were stable in r²SCAN or might become so, and the hybrid hasn't tested any other charge. The valence-band top is the perfect cell's highest level, moved by r²SCAN's step from its k-point to the true top, and the gap of 1.6 eV is HSE06's by our DFT code.", "As the Fermi level rises through the gap, the defect's charge goes from +1 to 0. (+1/0) is shallow: no deeper state of its electron was found, and a hydrogen-like model with a calculated band mass of 0.35 free-electron masses binds it by roughly 0.01 eV. No negative state was found to be stable in the gap.", "Counting from the valence-band top, the study from r²SCAN's energies, in the same gap, has (+1/0) shallow, about 0.01 eV from the conduction-band bottom by a hydrogen-like model.", "At a charge of +1, it has 1 Fe at 1.46 Å.", "The remaining notes are on the crystal's structure and ground state.", "Another structure of this formula, a measured one (COD 9017436) in space group Pnnm, lies 31 meV per atom below the crystal.", "In r²SCAN, a gap as narrow as this crystal's is often half the real one, or less."]}, "run_times": {"this_property": ["Our DFT code, r²SCAN single point (12 atoms, 54 k-points): 8 s on 4 vCPUs (Intel Xeon).", "Our DFT code, HSE06 single point with band energies (12 atoms, 5×5×5 k-mesh, bands at 1 k-point): 2.2 min on 16 vCPUs (Intel Xeon).", "Our DFT code, r²SCAN single point with band energies (12 atoms, 5×5×5 k-mesh, bands at 4 k-points): 4 s on 4 vCPUs (AMD EPYC).", "Our DFT code, r²SCAN DFPT permittivity and Born charges with their ground state (12 atoms, 54 k-points): 4.0 min on 4 vCPUs (AMD EPYC).", "Our DFT code, r²SCAN DFPT Γ-point phonons with their ground state (12 atoms, 54 k-points): 12 min on 16 vCPUs (Intel Xeon).", "pydefect, finite-size charge corrections, 10 runs: 2 to 3 s each on 4 vCPUs (AMD EPYC), summing to 23 s.", "Its runs, timed or not, include those on the perfect crystal, and the semilocal search for the defect's structures."]}}